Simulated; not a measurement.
{"formula": "Rh2FeSn", "space_group": "I4/mmm", "property": "relaxed structure and ground state", "method": {"name": "r²SCAN+D3", "program": "dft", "in_general": "The crystal is relaxed with density functional theory in a plane-wave PAW code, using r²SCAN+D3, with spin. That is r²SCAN, a meta-GGA functional, with the D3(BJ) correction for dispersion forces. DFT starts from a learned potential's guess (PET-MAD or PET-OMat) where that lies near the starting structure, and from the starting structure too where the guess goes far. A few collinear magnetic orders are tried wherever a moment survives, and the relaxation keeps the starting symmetry unless such an order lowers it. All this is at 0 K, for perfectly ordered crystals, without zero-point energy, spin–orbit coupling or a Hubbard U. D3 adds an attraction between pairs of atoms, whose strength goes by their elements and their numbers of neighbours. It is used with Becke–Johnson damping and without its three-body term. D4 has one, but its pair terms differ too, since they depend on charges and have other fitted numbers. In the binding between layers, chains or molecules, that difference outweighed the triples in about half of 38 crystals that we compared. For some elements the pairs' strength can change abruptly with the number of neighbours, which put steps of up to 75 meV per atom in the energies of their measured crystals as we scaled the cells. Such steps turned up with Cr, Mn, Fe, Co, Ni, Ge, Mo, Tc, Ru, Pd, In, Sn, W, Re, Tl and Pb, though seldom with some of them.", "caveats": ["Grey tin, the reference for Sn, really lies about 0.02 eV per atom below white tin, the metal (Mehl et al., arXiv:2010.07168), and r²SCAN makes that 0.13. So a metal's formation energy can be about 0.1 eV too high for each Sn atom, as our fit to measured intermetallics also finds, with a wide scatter. That changes its energy above competing phases only as far as elemental Sn is one of those competing phases.", "In our tests, without D3, r²SCAN made most magnetic metals' net moments too large, a few by over half. A weak moment can be several times too large, and even a large one may not be real.", "r²SCAN puts the magnetic metals Cr, Fe and Co too low in energy beside many of their compounds, so one that has been made can seem unstable, most of all where that element is among its competing phases. In our tests, the formation energies of CoSb, Co₂P, Zr₂Co, HfCo₂, FeGe, FeSi and Cr₃Si lay about 0.1 to 0.2 eV per atom above measured ones, but those of Pt's alloys with Cr or Fe (CrPt₃, FePt, FePt₃ and Fe₃Pt) lay about as far below."]}, "notes": ["r²SCAN puts the magnetic metals Cr, Fe and Co too low in energy beside many of their compounds, so one that has been made can seem unstable, most of all where that element is among its competing phases. In our tests, the formation energies of CoSb, Co₂P, Zr₂Co, HfCo₂, FeGe, FeSi and Cr₃Si lay about 0.1 to 0.2 eV per atom above measured ones, but those of Pt's alloys with Cr or Fe (CrPt₃, FePt, FePt₃ and Fe₃Pt) lay about as far below. Grey tin, the reference for Sn, really lies about 0.02 eV per atom below white tin, the metal (Mehl et al., arXiv:2010.07168), and r²SCAN makes that 0.13. So a metal's formation energy can be about 0.1 eV too high for each Sn atom, as our fit to measured intermetallics also finds, with a wide scatter. That changes its energy above competing phases only as far as elemental Sn is one of those competing phases.", "In our tests, without D3, r²SCAN made most magnetic metals' net moments too large, a few by over half. A weak moment can be several times too large, and even a large one may not be real.", "The dispersion term of r²SCAN+D3 can change abruptly with an atom's number of neighbours. As we scaled measured crystals' cells, this put steps of up to 43 meV per atom in the energies of some with Fe, and of up to 6 meV per atom in the energies of some with Sn. We didn't check this crystal or its elements' references for such a step. One could make its cell and energy wrong."], "structure": {"cell": {"a": 4.114, "c": 6.965}, "sites": [["Rh", "4d", 0, 0.5, 0.25], ["Fe", "2a", 0, 0, 0], ["Sn", "2b", 0, 0, 0.5]], "relaxed_in": "r²SCAN+D3", "starting_structure": "a calculated one from the Materials Project", "before_relaxation": {"space_group": "I4/mmm", "cell": {"a": 4.131, "c": 7.022}, "sites": [["Rh", "4d", 0, 0.5, 0.25], ["Fe", "2a", 0, 0, 0], ["Sn", "2b", 0, 0, 0.5]]}}, "values": {"volume_Å3_per_atom": 14.73, "density_g_per_cm3": 10.72, "formation_energy_eV_per_atom": -0.404, "band_gap_eV": 0.0, "magnetic_order": "ferromagnetic", "net_spin_moment_μB_per_formula_unit": 4.11, "largest_atomic_spin_moment_μB": 3.37}, "notes_on_the_results": {"notes": ["Relaxed Rh₂FeSn: space group I4/mmm, 4 atoms in the primitive cell, 14.73 Å³ per atom, 10.72 g/cm³", "Neighbours: Rh has 4 Fe at 2.69 Å, 4 Sn at 2.69 Å and 4 Rh at 2.91 Å [cuboctahedron]. Fe has 8 Rh at 2.69 Å and 4 Sn at 2.91 Å [cuboctahedron]. Sn has 8 Rh at 2.69 Å and 4 Fe at 2.91 Å [cuboctahedron].", "Formation energy: −0.404 eV per atom, from fcc Rh (space group Fm-3m), ferromagnetic bcc Fe (space group Im-3m) and grey Sn (space group Fd-3m).", "Magnetism: ferromagnetic, with a net moment of 4.11 μB per formula unit (μ₀M = 0.813 T). The moments within atomic spheres, whose radii are about 0.4 of each atom's shortest bond and so grow with it, are Rh 0.43, Fe 3.37 μB.", "This is the lowest state found from ten collinear starts. On the structure relaxed from parallel spins, rougher runs with fewer k-points give the states these energies in meV per Fe, by the share of Fe–Fe pairs that are opposed: parallel, 0; none at 4.11 Å, half at 4.54 Å and all at 6.97 Å, +61; half at 4.11 Å, 1/4 at 4.54 Å and none at 6.97 Å, +85; all at 4.11 Å, half at 4.54 Å and all at 6.97 Å, +104. With each relaxed and with the full k-points, the best other state of short period (all at 4.11 Å, half at 4.54 Å and none at 6.97 Å) lies 127 meV per Fe higher. An order that turns over less often, as with two layers up and two down, or unevenly, as with one spin in four, lies closer to parallel spins, at +59 meV per Fe with the full k-points, but isn't counted as the best other state. At least one more order whose period is longer than the shortest in its direction lies closer too, and isn't counted either. The list leaves out further states, from +132 up.", "Band gap (r²SCAN+D3): none, so it is a metal. The density of states at the Fermi level, averaged over about 0.1 eV, is 0.26 per eV per atom. Its spin polarisation is 8%, in favour of the minority spin."]}, "run_times": {"this_calculation": ["r²SCAN+D3 single point, 10 runs: from 5 s (4 atoms, 144 k-points, spin-polarised) to 30 s (16 atoms, 144 k-points, spin-polarised, light settings) on 4 vCPUs, summing to 2.2 min.", "r²SCAN+D3 single point, 5 runs (spin-polarised): from 8 s (16 atoms, 144 k-points, light settings) to 28 s (16 atoms, 180 k-points, light settings) on 16 vCPUs, summing to 67 s.", "r²SCAN+D3 relaxation (4 atoms, 600 k-points, spin-polarised, 5 steps): 13 s on 4 vCPUs (AMD EPYC).", "r²SCAN+D3 relaxation, 6 runs (spin-polarised): from 8 s (8 atoms, 320 k-points, 5 steps) to 31 s (8 atoms, 800 k-points, 5 steps) on 16 vCPUs (AMD EPYC), summing to 88 s.", "r²SCAN+D3 single point (4 atoms, 600 k-points, spin-polarised, light settings): 18 s on 4 vCPUs (AMD EPYC).", "r²SCAN+D3 single point with band energies (4 atoms, 3,888 k-points, bands at 301 k-points, spin-polarised): 13 s on 16 vCPUs (Intel Xeon).", "s-dftd3, D3 dispersion energies at several volumes (4 atoms): 1 s on 4 vCPUs (Intel Xeon).", "Together these used 56 vCPU-minutes."]}}